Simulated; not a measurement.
{"formula": "LaY7O12", "space_group": "C2/c", "property": "self-trapping of a carrier as a small polaron", "of": {"carrier": "electron"}, "method": {"name": "r²SCAN supercell at one k-point, searched from several distortions in PBEsol, with the carrier's self-interaction avoided by taking its energy from an orbital of the distorted, neutral cell and its forces from a run with a twentieth of it, and corrected for the cell's size", "program": "VASP 6.6.1, with our DFT code for the permittivities, and pydefect 0.10.1 for the correction", "known_error": "In 34 cases in oxides and halides, of which only three were free holes, it agreed with measurement on whether a carrier traps itself."}, "notes": ["The supercell has 80 atoms, and its images lie 10.7 Å apart. In that cell, at one mean-value k-point, away from Γ, VASP relaxed five starting distortions with PBEsol, and then with r²SCAN the two lowest that stayed localised. In r²SCAN, at that k-point, the undistorted cell's lowest empty orbital is 53% on Y, 27% on La and 20% on O, counting only what lies within spheres about the atoms, which would miss much of it if it is s-like. The electron's level is the energy of the lowest empty orbital of the distorted, neutral cell.", "The remaining notes are on the crystal's structure and ground state.", "The gap in r²SCAN is typically 20 to 30% too narrow, by our tests."], "caution": "Some of these results are doubtful; see the notes after them.", "values": {"trapping_energy_eV": null}, "structure": {"cell": {"a": 15.083, "b": 10.706, "c": 10.697, "beta": 134.75}, "sites": [["La", "4a", 0, 0, 0], ["Y", "4b", 0, 0.5, 0], ["Y", "4e", 0, 0.2235, 0.25], ["Y", "4e", 0, 0.7151, 0.25], ["Y", "8f", 0.2194, 0.2513, 0.721], ["Y", "8f", 0.2463, 0.4982, 0.5269], ["O", "8f", 0.0967, 0.3718, 0.4577], ["O", "8f", 0.1067, 0.1333, 0.7555], ["O", "8f", 0.1278, 0.3584, 0.0296], ["O", "8f", 0.1333, 0.1453, 0.2381], ["O", "8f", 0.1407, 0.404, 0.7699], ["O", "8f", 0.1463, 0.107, 0.5146]], "relaxed_in": "r²SCAN", "starting_structure": "an ordered model of a disordered alloy, made by putting other elements into a structure from the Materials Project or the Crystallography Open Database and relaxing it with the learned potential PET-OMat"}, "ground_state": {"method": "r²SCAN", "program": "our DFT code", "energy_above_hull_meV_per_atom": 13, "magnetic_order": "none"}, "notes_on_the_results": {"notes": ["Self-trapping energy: not settled, since the electron is bound by 0.59 eV on La, whose empty 4f levels r²SCAN puts too low, so neither the site nor the energy can be trusted.", "In the lowest state whose relaxation finished in r²SCAN, the electron traps itself and gains 0.59 eV over a free one at the conduction-band bottom, and its level lies 1.76 eV below that edge. These numbers, and the structure below, are only for information and may be wrong.", "21% of its orbital is on one La, with 48% in all on three Y nearby. The La's 6 bonds to O, of 2.39 to 2.42 Å, lengthen by between 0.00 and 0.07 Å.", "These energies already include pydefect's correction for the cell's small size, mostly for the ions' polarisation beyond it. It lowers the electron's energy by 0.34 eV and deepens its level by 0.69 eV, but those parts depend on the supercell. The correction uses a high-frequency permittivity of 3.8, and a static permittivity of 13.7 to 13.8 by axis."]}, "run_times": {"this_property": ["Our DFT code, r²SCAN single point (40 atoms, 24 k-points): 9 s on 16 vCPUs (AMD EPYC).", "Our DFT code, r²SCAN DFPT Γ-point phonons, permittivity and Born charges with their ground state (40 atoms, 24 k-points, further k-points of its own for the field's response): 3.0 min on 16 vCPUs (AMD EPYC).", "pydefect, finite-size charge corrections, 7 runs: 3 to 8 s each on 4 vCPUs (AMD EPYC), summing to 34 s."]}}